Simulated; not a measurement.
{"series": "Reduction of Mo(VI) with 2 × L, at a net charge of 0, to Mo(V), with no proton", "what_changes": "the ligand L", "about": "These values are gathered from the members' own records, and the series may have further members that aren't given here. A pair of members is compared in the methods that have both. The methods disagree on it if two put it in opposite orders, each by more than any stated margin, and it's otherwise too close to tell if one is within that margin. Signs are counted likewise. A percentage is null where the mean size is within the margin. Agreement between methods doesn't show that they're right.", "quantities": [{"quantity": "standard potential against the hydrogen electrode, in V, with 12 outer waters", "methods_and_checks": ["Single points in def2-TZVPD and SMD water, with any CCSD(T) in a local approximation (DLPNO) and near its basis limit, on B3LYP-D4's structures and vibrations of the lowest forms that a learned potential proposed, at 25 °C. Any CCSD(T) has ωB97M-V's outer waters. All methods share their arrangements, which scatter by about 6 kJ/mol a solute, so small differences between members may be chance. Against 76 potentials that were measured, or follow from measured constants, ωB97M-V's values with 12 outer waters were 0.20 V off on average (34% of their mean size), with a mean error of +0.12. The other methods' average misses were: PBE0-D3(BJ) 0.19, r²SCAN-D4 0.31, CCSD(T) 0.08 (on 12). Between like-charged cases that differ only in the ion or the ligand, the 104 changes were off by 35% of their measured mean size, and 96% of the 83 of 0.2 V or more had the right sign. Within one oxidation state, the 46 changes were off by 14% of their measured mean size, and 100% of the 35 of 0.2 V or more had the right sign. The check of ωB97M-V, whose marks were 0.3 V, 50% and 85%, was passed."], "members": [{"member": "chloride", "note": "[MoO₂Cl₂(H₂O)₂] + e⁻ ⇌ [MoOCl₂(OH)₂(H₂O)]⁻.", "ωB97M-V": 0.44, "PBE0-D3(BJ)": 0.37, "r²SCAN-D4": 0.11}, {"member": "fluoride", "note": "[MoO₂F₂(H₂O)₂] + e⁻ ⇌ [MoOF₂(OH)₂]⁻ + H₂O.", "ωB97M-V": 0.11, "PBE0-D3(BJ)": 0.18, "r²SCAN-D4": -0.3}], "agreement": {"margin": 0.05, "all methods": {"on_each_member's_sign": {"agree": 1, "disagree": 1}, "on_each_pair's_order": {"agree": 1, "disagree": 0}}, "PBE0-D3(BJ) against ωB97M-V": {"on_each_member's_sign": {"agree": 2, "disagree": 0}, "on_each_pair's_order": {"agree": 1, "disagree": 0}, "mean_difference": 0.0, "mean_absolute_difference_as_percent_of_the_mean_size": 25.5, "mean_absolute_difference_in_changes_between_members_as_percent_of_their_mean_size": 42.4}, "r²SCAN-D4 against ωB97M-V": {"on_each_member's_sign": {"agree": 1, "disagree": 1}, "on_each_pair's_order": {"agree": 1, "disagree": 0}, "mean_difference": -0.37, "mean_absolute_difference_as_percent_of_the_mean_size": 134.5, "mean_absolute_difference_in_changes_between_members_as_percent_of_their_mean_size": 24.2}}}, {"quantity": "standard potential against the hydrogen electrode, in V, with no outer waters", "methods_and_checks": ["Single points in def2-TZVPD and SMD water, with any CCSD(T) in a local approximation (DLPNO) and near its basis limit, on B3LYP-D4's structures and vibrations of the lowest forms that a learned potential proposed, at 25 °C. Each species' form was chosen by ωB97M-V, allowing for outer waters, and so needn't be its lowest without them, or in another method. Against 76 potentials that were measured, or follow from measured constants, ωB97M-V's values with no outer waters were 0.47 V off on average (83% of their mean size), with a mean error of +0.43. The other methods' average misses were: PBE0-D3(BJ) 0.36, r²SCAN-D4 0.27, LC-ωPBE-D3(BJ) 0.44, CCSD(T) 0.29 (on 12). Between like-charged cases that differ only in the ion or the ligand, the 104 changes were off by 29% of their measured mean size, and 99% of the 83 of 0.2 V or more had the right sign. Within one oxidation state, the 46 changes were off by 18% of their measured mean size, and 100% of the 35 of 0.2 V or more had the right sign. The check of ωB97M-V, whose marks were 0.3 V, 50% and 85%, was missed."], "members": [{"member": "chloride", "note": "[MoO₂Cl₂(H₂O)₂] + e⁻ ⇌ [MoOCl₂(OH)₂(H₂O)]⁻.", "ωB97M-V": 0.59, "PBE0-D3(BJ)": 0.32, "r²SCAN-D4": 0.08, "LC-ωPBE-D3(BJ)": 0.51}, {"member": "fluoride", "note": "[MoO₂F₂(H₂O)₂] + e⁻ ⇌ [MoOF₂(OH)₂]⁻ + H₂O.", "ωB97M-V": 0.35, "PBE0-D3(BJ)": 0.14, "r²SCAN-D4": -0.22, "LC-ωPBE-D3(BJ)": 0.3}], "agreement": {"margin": 0.05, "all methods": {"on_each_member's_sign": {"agree": 1, "disagree": 1}, "on_each_pair's_order": {"agree": 1, "disagree": 0}}, "PBE0-D3(BJ) against ωB97M-V": {"on_each_member's_sign": {"agree": 2, "disagree": 0}, "on_each_pair's_order": {"agree": 1, "disagree": 0}, "mean_difference": -0.24, "mean_absolute_difference_as_percent_of_the_mean_size": 51.1, "mean_absolute_difference_in_changes_between_members_as_percent_of_their_mean_size": 25.0}, "r²SCAN-D4 against ωB97M-V": {"on_each_member's_sign": {"agree": 1, "disagree": 1}, "on_each_pair's_order": {"agree": 1, "disagree": 0}, "mean_difference": -0.54, "mean_absolute_difference_as_percent_of_the_mean_size": 114.9, "mean_absolute_difference_in_changes_between_members_as_percent_of_their_mean_size": 25.0}, "LC-ωPBE-D3(BJ) against ωB97M-V": {"on_each_member's_sign": {"agree": 2, "disagree": 0}, "on_each_pair's_order": {"agree": 1, "disagree": 0}, "mean_difference": -0.065, "mean_absolute_difference_as_percent_of_the_mean_size": 13.8, "mean_absolute_difference_in_changes_between_members_as_percent_of_their_mean_size": 12.5}}}]}